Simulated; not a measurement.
{"formula": "BaSO3", "space_group": "P2_1/m", "property": "band gap", "method": {"name": "HSE06, without phonons or spin–orbit coupling, but for the values that name the coupling", "program": "dft", "known_error": "In our tests on crystals other than halides to which it gave 4 to 6 eV, HSE06 missed 14 measured band gaps by 0.4 eV on average, nearly always too narrow, and 28 edges of absorption by as much, either way."}, "notes": ["HSE06's band edges were sought on its k-mesh, at points where the ground state's bands lie at or near their edges, and where its own levels pointed to a narrower gap. So a place that symmetry doesn't fix is usually taken from those bands, and is only rough.", "Coordinates of k are in the reciprocal axes of the conventional cell."], "values": {"band_gap_eV": 5.85, "gap_type": "indirect, but nearly direct", "valence_top_at": "near k = (0.5, 0.25, −0.5)", "conduction_bottom_at": "near k = (0.5, 0.4, −0.5)", "least_direct_gap_eV": 5.87, "least_direct_gap_at": "near k = (0.5, 0.37, −0.5)", "band_gap_with_spin_orbit_eV": 5.85}, "structure": {"cell": {"a": 4.665, "b": 5.499, "c": 6.637, "beta": 105.99}, "sites": [["Ba", "2e", 0.1579, 0.25, 0.2736], ["S", "2e", 0.4224, 0.25, 0.8252], ["O", "2e", 0.764, 0.25, 0.8702], ["O", "4f", 0.32, 0.0299, 0.6814]], "relaxed_in": "r²SCAN", "starting_structure": "a calculated one from the Open Quantum Materials Database"}, "ground_state": {"method": "r²SCAN", "program": "dft", "energy_above_hull_meV_per_atom": 86, "band_gap_eV": 4.84, "magnetic_order": "none"}, "notes_on_the_results": {"notes": ["At their nearest, the two edges' k-points lie 0.17 Å⁻¹ apart.", "Spin–orbit coupling doesn't change the gap in r²SCAN on this structure, and so is taken not to change HSE06's."]}, "run_times": {"this_property": ["HSE06 single point with band energies (10 atoms, 36 k-points, bands at 8 k-points): 9 s on 16 vCPUs (AMD EPYC).", "r²SCAN+SOC single point with band energies (10 atoms, 60 k-points, with a search for the band edges over many further k-points): 14 s on 16 vCPUs (AMD EPYC).", "Together these used 6.1 vCPU-minutes.", "Of these, the runs added for a study of the band edges with spin–orbit coupling (methods run: r²SCAN+SOC) used 3.7 vCPU-minutes.", "A calculation may also rest on runs that weren't added for it."]}}